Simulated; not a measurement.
{"formula": "ScWN3", "space_group": "P2_1/m", "property": "self-trapping of a carrier as a small polaron", "of": {"carrier": "hole"}, "method": {"name": "r²SCAN supercell at one k-point, searched from several distortions in PBEsol, with the carrier's self-interaction avoided by taking its energy from an orbital of the distorted, neutral cell and its forces from a run with a twentieth of it, and corrected for the cell's size", "program": "VASP 6.6.1, with our DFT code for the permittivities, and pydefect 0.10.1 for the correction", "known_error": "In 34 cases in oxides and halides, of which only three were free holes, it agreed with measurement on whether a carrier traps itself."}, "notes": ["A starting distortion around a single atom was calculated for N, and for no other element.", "Only a few of the crystal's bonds and sites were distorted, so a trap elsewhere isn't ruled out.", "The values leave out spin–orbit coupling.", "The remaining notes are on the crystal's structure and ground state.", "The gap in r²SCAN is typically 20 to 30% too narrow, by our tests."], "caution": "Some of these results are doubtful; see the notes after them.", "values": {"trapping_energy_eV": 0.0}, "structure": {"cell": {"a": 5.319, "b": 3.466, "c": 7.907, "beta": 107.91}, "sites": [["Sc", "2e", 0.0291, 0.25, 0.3276], ["W", "2e", 0.4823, 0.25, 0.8165], ["N", "2e", 0.2062, 0.25, 0.606], ["N", "2e", 0.6291, 0.25, 0.1129], ["N", "2e", 0.783, 0.25, 0.759]], "relaxed_in": "r²SCAN", "starting_structure": "a calculated one from the Open Quantum Materials Database"}, "ground_state": {"method": "r²SCAN", "program": "our DFT code", "energy_above_hull_meV_per_atom": 4, "magnetic_order": "none"}, "notes_on_the_results": {"notes": ["The supercell has 80 atoms, and its images lie 10.6 Å apart. In that cell, at one mean-value k-point, away from Γ, VASP relaxed three starting distortions with PBEsol, and then with r²SCAN the lowest that stayed localised and the likeliest that didn't. In r²SCAN, at that k-point, the undistorted cell's highest filled orbital is 84% on N, 8% on W and 8% on Sc, counting only what lies within spheres about the atoms.", "No self-trapped hole was found. Held on a single N (one with 1 Sc and 3 W neighbours), it costs 0.01 eV more than a free hole at the valence-band top, and is on the verge of spreading out. So the trapping energy is given as 0, though that cost is within this method's error. A large polaron, wider than the cell, isn't ruled out."]}, "run_times": {"this_property": ["Our DFT code, r²SCAN single point (10 atoms, 72 k-points): 7 s on 4 vCPUs (AMD EPYC).", "Our DFT code, r²SCAN DFPT Γ-point phonons, permittivity and Born charges with their ground state (10 atoms, 120 k-points, further k-points of its own for the field's response): 31 s on 16 vCPUs (AMD EPYC).", "pydefect, finite-size charge corrections, 4 runs: 3 to 5 s each on 4 vCPUs (Intel Xeon), summing to 14 s."]}}